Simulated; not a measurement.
{"formula": "CaAu8In3", "space_group": "R3m", "property": "relaxed structure and formation energy", "method": {"name": "r²SCAN", "program": "dft", "known_error": "On alloys and other crystals with few anions or none in our tests, it missed measured formation enthalpies by 0.05 eV per atom and volumes by 1.5% on average. Its competing phases and elements may have used any of our builds. Put on one zero, their energies agreed within 0.13 meV per atom in nine of ten, but about one magnetic run in fifty ended in another state."}, "notes": ["A learned potential took the relaxation's first steps, and DFT finished it. No distortion of lower symmetry was looked for, except any that an order of spins or orbitals brings, so the crystal may be unstable against one.", "The values with spin–orbit coupling rest on a further run, with no atom moved. All the others leave it out.", "The hull is built from a list of measured and predicted phases of these elements, in the same method. Most of those were relaxed by a learned potential and then loosely by DFT, which in a few left the potential's cell as it was.", "In our tests the cohesive energies of 22 transition metals missed by 0.4 eV per atom on average, and a compound carries its elements' errors in proportion.", "The states at the Fermi level are averaged over about 0.1 eV.", "A label such as Au1 counts that element's sites, in the structure's order.", "The formation energy is relative to fcc Ca, fcc Au and tetragonal In.", "Our list of phases has no other structure of this formula, so none was compared."], "structure": {"cell": {"a": 5.539, "c": 27.752}, "sites": [["Ca", "3a", 0, 0, 0], ["Au", "3a", 0, 0, 0.1879], ["Au", "3a", 0, 0, 0.6875], ["Au", "9b", 0.1657, 0.8343, 0.2724], ["Au", "9b", 0.1672, 0.8328, 0.7702], ["In", "3a", 0, 0, 0.3864], ["In", "3a", 0, 0, 0.5066], ["In", "3a", 0, 0, 0.8714]], "relaxed_in": "r²SCAN", "before_relaxation": {"source": "a calculated one from the Alexandria database", "space_group": "R3m", "cell": {"a": 5.601, "c": 27.948}, "sites": [["Ca", "3a", 0, 0, 0], ["Au", "3a", 0, 0, 0.1872], ["Au", "3a", 0, 0, 0.687], ["Au", "9b", 0.166, 0.834, 0.2714], ["Au", "9b", 0.167, 0.833, 0.7698], ["In", "3a", 0, 0, 0.3804], ["In", "3a", 0, 0, 0.5013], ["In", "3a", 0, 0, 0.8727]]}}, "values": {"formation_energy_eV_per_atom": -0.251, "energy_above_hull_meV_per_atom": 115, "cohesive_energy_eV_per_atom": 3.31, "band_gap_eV": 0.0, "states_at_fermi_level_per_eV_per_atom": 0.5, "unenhanced_sommerfeld_coefficient_mJ_per_K2_per_mol_of_atoms": 1.17, "density_g_per_cm3": 13.24, "volume_Å3_per_atom": 20.48, "magnetic_order": "none", "formation_energy_with_spin_orbit_eV_per_atom": -0.257, "band_gap_with_spin_orbit_eV": 0.0, "states_at_fermi_level_with_spin_orbit_per_eV_per_atom": 0.47, "dimensions_of_bonding": 3, "is_polar": true, "nearest_neighbours_Å": {"Au–Au": 2.75, "Au–In": 3.1, "Ca–Au": 3.24}, "neighbours": {"Ca": "12 Au (6 at 3.24, 3 at 3.25 and 3 at 3.29 Å) and 4 In (3 at 3.52 and 1 at 3.57 Å)", "Au1": "6 Au at 2.83 Å and 6 In (3 at 3.22 and 3 at 3.23 Å) [icosahedron]", "Au2": "6 Au (3 at 2.78 and 3 at 2.80 Å), 3 Ca at 3.25 Å and 3 In at 3.32 Å [icosahedron]", "Au3": "6 Au at 2.75 to 2.83 Å, 4 In (1 at 3.19, 2 at 3.35 and 1 at 3.54 Å) and 2 Ca at 3.24 Å [icosahedron]", "Au4": "6 Au at 2.76 to 2.83 Å, 5 In (2 at 3.10, 1 at 3.23 and 2 at 3.38 Å) and 1 Ca at 3.29 Å [icosahedron]", "In1": "12 Au (6 at 3.10, 3 at 3.32 and 3 at 3.54 Å), 1 In at 3.33 Å and 3 Ca at 3.52 Å", "In2": "12 Au (3 at 3.19, 3 at 3.22 and 6 at 3.38 Å) and 4 In (3 at 3.31 and 1 at 3.33 Å)", "In3": "12 Au (6 at 3.23 and 6 at 3.35 Å), 3 In at 3.31 Å and 1 Ca at 3.57 Å"}, "lowest_mixture_of_other_formulas": [{"formula": "AuIn", "space_group": "Cmcm", "share_of_atoms": 0.417, "formation_energy_eV_per_atom": -0.28, "structure_is_from": "our own calculations"}, {"formula": "CaAu6", "space_group": "C2/c", "share_of_atoms": 0.292, "formation_energy_eV_per_atom": -0.388, "structure_is_from": "OQMD"}, {"formula": "CaAu5In", "space_group": "I-4m2", "share_of_atoms": 0.292, "formation_energy_eV_per_atom": -0.465, "structure_is_by_analogy": true}], "energy_above_that_mixture_meV_per_atom": 115}, "notes_on_the_results": {"notes": ["No lower state came from starting with parallel or opposed spins."]}, "run_times": {"relaxation_and_ground_state": ["The learned potential PET-MAD, first guess at the structure, which DFT may not use (12 atoms): 9 s on 4 vCPUs (AMD EPYC).", "r²SCAN single point, 9 runs (12 atoms): from 10 s (200 k-points, light settings) to 21 s (196 k-points, spin-polarised, light settings) on 4 vCPUs (AMD EPYC), summing to 2.4 min.", "r²SCAN single point, 2 runs (24 atoms, spin-polarised, light settings): 28 s (98 k-points) and 2.4 min (100 k-points) on 16 vCPUs (Intel Xeon).", "r²SCAN relaxation, 3 runs (12 atoms): from 12 s (196 k-points, 2 steps) to 28 s (392 k-points, 5 steps) on 16 vCPUs (Intel Xeon), summing to 56 s.", "r²SCAN single point with band energies (12 atoms, 196 k-points, bands at 98 k-points): 43 s on 16 vCPUs (Intel Xeon).", "r²SCAN single point with density of states (12 atoms, 108 k-points, 864-point k-mesh for the density of states): 10 s on 16 vCPUs (AMD EPYC).", "r²SCAN+SOC single point with density of states (12 atoms, 108 k-points, 864-point k-mesh for the density of states): 83 s on 16 vCPUs (Intel Xeon).", "Together these used 1.8 vCPU-hours."]}}